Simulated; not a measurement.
{"step": "CH3C(CH2)NCCH2* → CH3C(CH)NCCH2* + H*", "face": "CoSi₂(111)", "about": "Part of a network of reactions for the thermal atomic layer deposition of CoSi2 on itself. The slab was cut from the crystal at rev-vdW-DF2's lattice (a = 5.349 Å), and is 10.7 Å thick, with its lowest 50% of atoms held and Si outermost. In rev-vdW-DF2 it had the lowest surface energy of 18 endings of 9 low-index faces that aren't polar, each in its smallest cell, at chemical potentials midway between those of the film's equilibria with its two neighbouring solids. In rev-vdW-DF2's tests of this slab with Cl, CO and an adatom, a finer k-mesh than the energies' moved an energy of adsorption by up to 0.02 eV (1.6%), a wider cell (where the site was the same) by 0.01 eV (1.2%), and more held layers by 0.09 eV (7.5%), where the percentages are of those energies' mean size.", "method": "Plane-wave PAW DFT in our DFT code. rev-vdW-DF2 made the structures and vibrations, from starts that learned potentials proposed, and r²SCAN+rVV10, optB88-vdW and RPBE are single points on those structures. optB88-vdW is close kin to rev-vdW-DF2, so their agreement shows little, and RPBE has no dispersion, so it binds large fragments too weakly. A star marks what is adsorbed. Each fragment is alone in its cell on a clean face, where a film that grows is crowded and rough. Energies are electronic, with no zero-point energy unless they say so. The slab is Co36Si72, with its lowest 54 atoms held, in a cell of 1.12 nm² by 27.5 Å, with a dipole correction. Its k-mesh is 2×2 shifted for structures and 3×3 shifted for energies, which are extrapolated from a Gaussian smearing of 0.2 eV. Each energy had a search for lower electronic states. rev-vdW-DF2's also tested for a magnet, and the other methods have spin only where it found one. Wavenumbers are with the slab held still, so by the reduced mass the stretch of a bond to one of its atoms is too low, by up to about half where that atom is much the lighter. Reactants and products are each at their lowest found, and apart, from runs that aren't among those timed here. Free molecules and solids were relaxed in rev-vdW-DF2 too, in cells and meshes of their own, and each method has one cutoff for them and the slab. Atoms count as bonded within 1.22 times the sum of their covalent radii plus 0.1 Å, and hollows of different stacking aren't told apart.", "search": "The learned potential PET-MAD began 18 scans and 40 guesses with the bonds half made, and refined the lowest, which it also tried at 24 other places. Another learned potential climbed from 32 copies of the lowest tops. DFT tried 2 of the lowest paths, and a lower one may exist. Moves between sites and conformers are taken to be faster than the step. One calculator jumped between all these structures, which is the likely cause of any warning on its trajectory's energy.", "known_errors": ["Against 15 barriers of small molecules on Ru, Rh, Ir and NiAl, derived from measurements (three are those of functionals that match molecular beams, one of them RPBE), the mean absolute error was 0.41 eV (46% of the mean size) in rev-vdW-DF2, 0.50 (55%) in r²SCAN+rVV10, 0.35 (39%) in optB88-vdW and 0.16 (18%) in RPBE. On average rev-vdW-DF2 put the 7 from the gas 0.56 eV (77%) too low, the 5 splittings on the surface 0.29 eV (31%) too low and the 3 recombinations 0.28 eV (22%) too high. In rev-vdW-DF2, 29 differences between them of over 0.2 eV (0.87 on average) were 58% off, and 86% had the right sign. So rev-vdW-DF2 missed our pass mark (0.2 eV and 25%, with differences under 50% off and 85% right in sign). RPBE met it. Trends between faces are barely tested. No measured case had a halogen, a precursor or a large ligand, or was on Mo or a silicide.", "A random 162 steps were searched again on PET-MAD alone, about three times as hard and from another seed. In rev-vdW-DF2 its top was over 0.1 eV lower (about 14% of a typical barrier) in 24, and that much higher in 11. Only 10 of the lower ones were converged saddles that lead to the products, and those were at most 0.5 eV lower.", "As a test of the program alone, VASP made r²SCAN+rVV10 single points on the same structures for 1099 steps of smaller fragments without spin. Its barriers differed from our DFT code's by a mean 0.004 eV (0.6% of their mean size), and by at most 0.03."], "outcome": "The top is a saddle that was converged on DFT's forces, with a negative curvature along its mode. DFT relaxations from its two sides gave the structures before and after it. Those could stop at 0.05 eV/Å, so either may be a shelf and no true minimum.", "top_above_the_reactants_eV": {"rev-vdW-DF2": 0.43, "r²SCAN+rVV10": 0.33, "optB88-vdW": 0.61, "RPBE": 0.84, "range": "0.51 eV, 92% of their mean size (0.28 eV without RPBE)"}, "top_above_the_free_molecule_eV": {"rev-vdW-DF2": -1.92, "r²SCAN+rVV10": -2.41, "optB88-vdW": -1.68, "RPBE": -0.35, "range": "2.06 eV, 130% of their mean size (0.73 eV without RPBE)", "signs": "agree"}, "reaction_energy_eV": {"rev-vdW-DF2": -0.21, "r²SCAN+rVV10": -0.35, "optB88-vdW": -0.05, "RPBE": 0.17, "range": "0.52 eV, 267% of their mean size (0.30 eV without RPBE)", "signs": "differ, but only by RPBE's"}, "rates": {"about": "By transition-state theory, at kT/h over the highest in free energy of the top and the two sides, with no tunnelling, diffusion or count of equivalent paths. Where two fragments meet, a constant is per site, and is to be multiplied by both coverages. The adsorbate's atoms vibrate harmonically on a rigid slab, with imaginary modes and those under 50 cm⁻¹ raised to that, which understates the entropy of what is loosely bound.", "°C": [200, 300, 400], "forward": {"rev-vdW-DF2_zero_point_change_to_the_top_eV": -0.16, "rev-vdW-DF2_prefactor_over_the_top_at_300_°C_per_s": "2.0e+12", "log10_rate_constant_per_s": {"rev-vdW-DF2": [9.4, 9.9, 10.3], "r²SCAN+rVV10": [10.5, 10.9, 11.1], "optB88-vdW": [7.4, 8.3, 9.0], "RPBE": [5.1, 6.4, 7.3], "range": [5.4, 4.5, 3.8], "range_without_RPBE": [3.1, 2.6, 2.1]}}, "backward": {"rev-vdW-DF2_zero_point_change_to_the_top_eV": -0.04, "rev-vdW-DF2_prefactor_over_the_top_at_300_°C_per_s": "2.0e+13", "log10_rate_constant_per_s": {"rev-vdW-DF2": [6.8, 8.0, 8.8], "r²SCAN+rVV10": [6.4, 7.7, 8.5], "optB88-vdW": [6.5, 7.8, 8.6], "RPBE": [6.5, 7.7, 8.6], "range": [0.4, 0.3, 0.3], "range_without_RPBE": [0.4, 0.3, 0.3]}}, "from_the_gas": {"about": "Of an ideal gas that is trapped at every collision, and then either leaves or takes this step, on 15 sites a nm².", "collisions_per_site_and_s_at_10_Pa": [9000.0, 8100.0, 7500.0], "log10_chance_per_collision": {"rev-vdW-DF2": [0.0, 0.0, 0.0], "r²SCAN+rVV10": [0.0, 0.0, 0.0], "optB88-vdW": [0.0, 0.0, 0.0], "RPBE": [-2.3, -3.0, -3.5], "range": [2.3, 3.0, 3.5], "range_without_RPBE": [0.0, 0.0, 0.0]}}}, "in_rev-vdW-DF2": {"apart": {"CH3C(CH2)NCCH2*": "C to 1 Si; C to 1 Co and 2 Si; N to 1 Si", "CH3C(CH)NCCH2*": "C to 1 Co and 1 Si (×3); N to 1 Si", "H*": "H to 1 Co and 1 Si"}, "along_the_path": {"before": {"eV_against_the_top_on_the_structures_mesh": -0.28, "parting_C7–H8_Å": 1.16, "bonded": "C to 1 Co and 1 Si (×3); N to 1 Si; H to 1 Co"}, "top": {"eV_against_the_top_on_the_structures_mesh": 0.0, "parting_C7–H8_Å": 1.68, "bonded": "C to 1 Co and 1 Si (×3); N to 1 Si; H to 1 Co"}, "after": {"eV_against_the_top_on_the_structures_mesh": -0.03, "parting_C7–H8_Å": 2.03, "bonded": "C to 1 Co and 1 Si (×3); N to 1 Si; H to 1 Co and 1 Si"}}, "at_the_top": {"bonds_to_the_slab_Å": {"C1–Co(s)": [2.2], "C1–Si(s)": [2.21], "C4–Si(s)": [1.92], "C4–Co(s)": [2.0], "N5–Si(s)": [1.9], "C7–Si(s)": [1.92], "C7–Co(s)": [2.08], "H8–Co(s)": [1.54]}, "own_bonds_Å": {"C1–C4": 1.44, "C4–N5": 1.44, "N5–C6": 1.33, "C6–C7": 1.43, "C6–C10": 1.5}, "bader_charge_e": -2.1, "bader_charges_e": {"C1": -0.33, "C4": -0.41, "N5": -1.37, "C6": 0.53, "C7": -0.7, "C10": 0.02}, "work_function_eV": {"clean": 5.15, "with_it": 4.08}, "d_band_centre_of_the_bonded_atoms_when_clean_eV": -1.26, "largest_move_of_a_slab_atom_Å": 0.24, "wavenumbers_cm-1": "611i 36i 111 167 209 265 287 318 332 344 447 509 524 552 631 668 776 842 860 942 955 976 1019 1113 1122 1201 1311 1343 1386 1392 1420 1446 1761 2933 2947 2996 3002 3035 3042", "structure_Å": "C1 0.00 0.00 1.51; H2 0.91 0.56 1.77; H3 -0.87 0.24 2.14; C4 0.22 -1.40 1.25; N5 -0.89 -2.30 1.49; C6 -0.72 -3.51 2.02; C7 -1.38 -4.60 1.37; H8 -2.92 -4.10 0.91; H9 -1.71 -5.45 1.99; C10 0.20 -3.72 3.18; H11 0.75 -4.67 3.09; H12 0.91 -2.89 3.29; H13 -0.41 -3.77 4.10; Co(s) -0.23 -0.68 -0.57; Si(s) -0.26 1.53 -0.07; Si(s) 1.69 -1.98 0.17; Si(s) -2.10 -1.94 0.07; Co(s) -2.24 -4.13 -0.47; Si(s) -0.20 -5.23 -0.01"}}, "notes": ["No barrier was sought between the gas and its adsorbed state."], "run_times": ["a search for a fragment's poses with the learned potential PET-MAD (121 atoms): 1,051 s on 16 vCPUs (Intel Xeon).", "a search for a step's saddles with the learned potential PET-MAD (121 atoms): 1,552 s on 16 vCPUs (AMD EPYC).", "rev-vdW-DF2 search for a saddle and its ends in our DFT code, with the learned potential PET-MAD choosing the steps (121 atoms): 560 s on 16 vCPUs (AMD EPYC).", "rev-vdW-DF2 relaxation of a slab in our DFT code (108 atoms): 32 s on 16 vCPUs (AMD EPYC).", "rev-vdW-DF2 single point on a slab in our DFT code, with a search for lower electronic states, 3 runs (108 to 121 atoms): 19 to 1,413 s each on 16 vCPUs (AMD EPYC, Intel Xeon).", "r²SCAN+rVV10 single point on a slab in our DFT code, with a search for lower electronic states, 2 runs (108 to 121 atoms): 115 to 279 s each on 16 vCPUs (AMD EPYC, Intel Xeon).", "optB88-vdW single point on a slab in our DFT code, with a search for lower electronic states, 2 runs (108 to 121 atoms): 45 to 91 s each on 16 vCPUs (AMD EPYC).", "RPBE single point on a slab in our DFT code, with a search for lower electronic states, 2 runs (108 to 121 atoms): 34 to 48 s each on 16 vCPUs (AMD EPYC).", "searches for saddles and their ends with a learned potential, and not DFT (121 atoms): 20 s on one shared H100.", "rev-vdW-DF2 force constants of an adsorbate by finite differences in our DFT code, 3 runs (121 atoms): 408 to 1,614 s each on 16 vCPUs (AMD EPYC, Intel Xeon)."]}